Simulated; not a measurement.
{"formula": "Sc6Pd2Si", "space_group": "P-62m", "property": "Bader charges", "method": {"name": "r²SCAN, with Bader's analysis of the density", "program": "our DFT code", "known_error": "In our tests on over 100 crystals, our DFT code's and VASP's mean charges of an element differed by 0.01 e in the median, and by about 0.3 e at most, in perchlorates, where our DFT code's match a calculation with all the electrons."}, "notes": ["Sites are numbered by element in the order of the structure's list, and are given only where an element's atoms differ by 0.05 e or more.", "A Bader charge is not an oxidation state: in a salt it's usually smaller, and in an alloy it also counts how the atoms share the space.", "Our own script averages the atoms' charges, and gives any maximum of the density on a bond between two like atoms of a non-metal or metalloid to those atoms.", "Electrons between the atoms, as in an electride, count as an atom's unless the density has a maximum there.", "The remaining notes are on the crystal's structure and ground state.", "r²SCAN can give a metal moments that are too large, or that the real one lacks, and can choose the wrong order."], "structure": {"cell": {"a": 7.228, "c": 4.086}, "sites": [["Sc", "3f", 0.2588, 0, 0], ["Sc", "3g", 0.6002, 0, 0.5], ["Pd", "2c", "1/3", "2/3", 0], ["Si", "1b", 0, 0, 0.5]], "relaxed_in": "r²SCAN", "starting_structure": "a calculated one from the Open Quantum Materials Database"}, "values": {"mean_charges_e": {"Sc": 1.33, "Pd": -2.53, "Si": -2.94}, "charges_of_unlike_sites_e": {"Sc1": 1.28, "Sc2": 1.39}, "mean_basin_volumes_Å3": {"Sc": 13.6, "Pd": 34.4, "Si": 34.6}}, "ground_state": {"method": "r²SCAN", "program": "our DFT code", "energy_above_hull_meV_per_atom": 92, "magnetic_order": "antiferromagnetic"}, "run_times": {"this_property": ["Our DFT code, r²SCAN single point with Bader charges (18 atoms, 294 k-points, spin-polarised): 70 s on 16 vCPUs (Intel Xeon)."]}}